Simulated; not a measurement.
{"subject": "Diffusion of one W adatom on bare MgO(100)", "series": ["Adatoms on bare MgO(100), in which the adatom changes", "W adatoms on bare faces of compounds and semiconductors, in which the substrate changes"], "substrate": "The cell has Mg₄₈O₄₈ and one adatom, in 11.87 × 11.87 Å at 90°, and is 19.7 Å high. The slab was cut from the bulk crystal, with 3 planes, of which the lowest is held. Its back is bare. Its lattice constants are r²SCAN+rVV10's. The clean slab was relaxed in each semilocal method, also from one random shake, which found nothing lower by over 0.02 eV.", "method": {"r²SCAN+rVV10": "Plane-wave PAW in the DFT code, with a cutoff of 570 eV (the middle of a smooth one), 2 × 2 k-points shifted off Γ, Gaussian smearing of 0.01 eV extrapolated to zero, and a dipole correction. Spin is collinear, with a free moment. Each site and saddle is converged to 0.03 eV/Å on DFT's own forces, and each saddle's DFT curvature along its path is negative or nearly zero, unless a doubt says otherwise. Forces had an SCF tolerance of 1e-6 eV an atom, which is looser than the default. Each energy had the default, and the program's search for lower electronic states.", "rev-vdW-DF2": "Converged in the same way in the same cell, with a cutoff of 510 eV. Its points began at r²SCAN+rVV10's, and it had no search of its own for other sites or paths.", "PBEsol": "Converged in the same way in the same cell, with a cutoff of 510 eV. Its points began at r²SCAN+rVV10's, and it had no search of its own for other sites or paths.", "HSE06+D3(BJ)": "Single points on r²SCAN+rVV10's structures, at 510 eV, with the search for lower electronic states. D3 has its published weights, under which its coefficients can jump along a path, so the barriers are HSE06's without it. Only each route's highest saddle was repeated.", "search": "The learned potential PET-MAD-S v1.6.0 and then PET-OMat-S v1.0.0, corrected to this case's 39 r²SCAN+rVV10 points, proposed the structures. From 6 unlike places it found 3 sites and traced 1 path between sites. Exchange with the surface's atoms isn't covered. Every energy here is DFT's, but which sites a saddle joins, and the stability of each point in other directions, rest on that corrected potential. Routes that stop at a minimum beneath the surface weren't sought.", "left_out": "The energies have no zero-point or thermal part, and no spin–orbit coupling. The cell is neutral, and the surface has no defects but those named."}, "known_errors": ["Against 87 measured barriers on flat faces, mostly of metals, r²SCAN+rVV10's median error is 26% (0.08 eV), more often too high than too low, which misses our mark of 20%. Between cases that share an adatom or a substrate and differ by over 0.1 eV, it has the right order in 169 of 186 pairs, with a mean error of 47% of the mean difference. The measurements have errors too, and those of different laboratories sometimes differ severalfold. Only 9 of them aren't on metals (Ge(001), Si(001), TiO2(110), graphene), and there the median error is 31% (0.09 eV), or 26% in PBEsol.", "Against 26 measured adsorption energies of metal atoms, nearly all on metals, r²SCAN+rVV10's median error is 26% (0.53 eV; always guessing the measured median gives 15%), and it binds too strongly in 21. That misses our mark of 10%.", "A harder search from other starts, begun on another potential, was made for 19 random cases of this sort (4 slower ones, on the less symmetric faces above all, had not ended, and may do worse). It changed 1 of 18 barriers by over 0.03 eV (+0.12 eV), and 3 more had a value in only one of the searches. Rearranged structures are only met by chance, and it met one over 0.1 eV below the usual search's lowest in 4 of those cases. In one its lowest site was 0.1 eV (3%) lower.", "Thicker or wider slabs of this sort weren't tried with an adatom."], "meanings": "An adsorption energy is from the clean slab and the free atom, and is negative where the atom binds. A barrier for hopping is the highest saddle on the lowest route that was found from the adatom's lowest site to a copy of it, less that site's energy. A structure counts as rearranged, and not as a site, if an atom of the slab has left its place, or if the adatom lies over 2 Å below where it would touch the slab from above (by covalent radii).", "doubts": ["Some of these results are doubtful; see the notes after them."], "energies_eV": {"barrier for hopping, in the easiest direction": {"r²SCAN+rVV10": 0.739, "rev-vdW-DF2": 1.091, "PBEsol": 1.097, "HSE06": 0.822}, "adsorption energy": {"r²SCAN+rVV10": -1.375, "rev-vdW-DF2": -1.672, "PBEsol": -1.648, "HSE06+D3(BJ)": -1.697}}, "agreement_between_methods": ["The barrier for hopping spans 0.358 eV among these 4 methods, or 38% of their mean size.", "The adsorption energy spans 0.322 eV among these 4 methods, or 20% of their mean size.", "They agree on the sign of each energy that more than one of them gives."], "rates_per_second": {"about": "At 25, 100, 250 and 400 °C, for crossing one copy of that saddle from the site that its barrier counts from, by transition-state theory with no tunnelling or recrossing. Every method takes r²SCAN+rVV10's prefactors, which treat the adatom alone, on a held slab, as a quantum harmonic oscillator. The prefactors haven't been checked against measurements, and an error of 0.1 eV in a barrier changes a rate 49-fold at 25 °C and 5.6-fold at 400 °C.", "hopping, in the easiest direction": {"prefactor": "4.5e12, 4.5e12, 4.5e12, 4.4e12 (from vibrations of 1.3, 1.3 and 4.6 THz at the site, and 1.1 and 1.7 THz across the saddle)", "r²SCAN+rVV10": "1.5e0, 4.7e2, 3.4e5, 1.3e7", "rev-vdW-DF2": "1.6e-6, 8.3e-3, 1.4e2, 3.0e4", "PBEsol": "1.3e-6, 6.9e-3, 1.2e2, 2.7e4", "HSE06": "5.8e-2, 3.6e1, 5.4e4, 3.1e6", "fastest_over_slowest": "1.1e6, 6.8e4, 2.8e3, 4.8e2"}}, "routes_in_r²SCAN+rVV10": {"barrier for hopping, in the easiest direction": "Routes of this height span the whole plane. On the corrected potential one of them has 1 move, of 3.0 Å, and advances by (-3.0, 0.0) Å."}, "sites_and_saddles_in_r²SCAN+rVV10": {"lowest site": {"nearest_neighbours_A": "1 O at 2.01, 4 Mg at 3.07", "height_over_the_clean_slab's_outermost_atom_A": 2.15, "most_displaced_atom_of_the_slab": "O, by 0.14 Å", "adatom's_Bader_charge_e": -0.14, "adatom's_Hirshfeld_moment_muB": 3.69, "cell's_moment_muB": 4.0, "highest_filled_and_lowest_empty_level_at_the_sampled_k_points_from_the_vacuum_eV": {"r²SCAN+rVV10": [-3.79, -2.11], "HSE06+D3(BJ)": [-3.86, -1.72]}, "atoms_around_the_adatom_A": "W 0.00 0.00 0.00; O 0.00 0.00 -2.01; Mg 1.54 1.55 -2.15; Mg 1.54 -1.55 -2.15; Mg -1.55 -1.55 -2.15; Mg -1.55 1.55 -2.15; O 2.98 0.00 -2.18; O 0.00 2.98 -2.18; O 0.00 -2.98 -2.18; O -2.98 0.00 -2.18"}, "saddle of the hop": {"energy_over_the_lowest_site_eV": 0.739, "nearest_neighbours_A": "1 O at 2.87, 1 O at 2.88, 1 Mg at 2.97, 1 Mg at 2.98", "height_over_the_clean_slab's_outermost_atom_A": 2.5, "most_displaced_atom_of_the_slab": "Mg, by 0.05 Å", "adatom's_Bader_charge_e": -0.07, "adatom's_Hirshfeld_moment_muB": 5.44, "cell's_moment_muB": 6.0, "highest_filled_and_lowest_empty_level_at_the_sampled_k_points_from_the_vacuum_eV": {"r²SCAN+rVV10": [-3.81, -2.21], "HSE06+D3(BJ)": [-4.3, -2.3]}, "adatom's_rough_share_of_the_motion_along_the_path": 0.95, "atoms_around_the_adatom_A": "W 0.00 0.00 0.00; O -0.01 1.48 -2.47; O -0.01 -1.48 -2.47; Mg 1.52 0.00 -2.55; Mg -1.53 0.00 -2.55; O 2.97 1.48 -2.51; O 2.97 -1.49 -2.51; Mg 1.48 2.97 -2.52; O -2.98 1.48 -2.51; Mg -1.50 2.97 -2.52; O -2.98 -1.49 -2.51; Mg 1.48 -2.98 -2.52; Mg -1.50 -2.97 -2.52"}}, "clean_surface": {"band_edges_on_a_Γ_centred_2x2_mesh_from_the_vacuum_eV": {"r²SCAN+rVV10": [-5.46, -1.36], "HSE06+D3(BJ)": [-6.11, -1.22]}, "the_same_at_the_k_points_of_the_adatom's_runs,_which_can_miss_the_edges": {"r²SCAN+rVV10": [-5.54, -1.15], "HSE06+D3(BJ)": [-6.19, -1.01]}}, "free_atom": {"moment_muB": {"r²SCAN+rVV10": 6.0, "rev-vdW-DF2": 6.0, "PBEsol": 6.0, "HSE06+D3(BJ)": 6.0}, "note": "Each is that method's lowest state, while the real atom has 4 unpaired electrons (by ASE's table)."}, "notes_on_the_results": {"doubts": ["In r²SCAN+rVV10, rev-vdW-DF2, PBEsol and HSE06+D3(BJ) the spin differs between a site and its saddle. The barrier assumes that it changes freely, and a crossing of the two states elsewhere on the path could lie higher."]}, "run_times": ["r²SCAN+rVV10 relaxation of a clean slab (96 atoms): 101 s on 16 vCPUs (AMD EPYC).", "search for sites and paths on the learned potential PET-MAD-S v1.6.0 (97 atoms): 216 s on 8 vCPUs (AMD EPYC).", "r²SCAN+rVV10 single points that steer the search in the DFT code, 6 runs (97 atoms): 177 to 763 s each on 16 vCPUs (AMD EPYC, Intel Xeon, Intel Xeon 6975P-C).", "search for sites and paths on the learned potential PET-OMat-S v1.0.0, corrected to the DFT points so far, 4 runs (97 atoms): 121 to 676 s each on 8 vCPUs (AMD EPYC).", "r²SCAN+rVV10 points that settle a minimum, and its search for lower states, in the DFT code (97 atoms): 467 s on 16 vCPUs (AMD EPYC).", "r²SCAN+rVV10 points that settle a saddle, and its search for lower states, in the DFT code, 3 runs (97 atoms): 642 to 2,671 s each on 16 vCPUs (AMD EPYC, Intel Xeon).", "r²SCAN+rVV10 single point of a clean slab, with the search for lower states, in the DFT code (96 atoms): 78 s on 16 vCPUs (AMD EPYC).", "r²SCAN+rVV10 states of a free atom in the DFT code (1 atoms): 43 s on 8 vCPUs (AMD EPYC).", "r²SCAN+rVV10 single point of a clean slab, for its band edges, in the DFT code (96 atoms): 11 s on one H200.", "r²SCAN+rVV10 single points for the adatom's vibrations in the DFT code, 2 runs (97 atoms): 356 to 604 s each on 16 vCPUs (AMD EPYC 9755, Intel Xeon 6975P-C).", "rev-vdW-DF2 relaxation of a clean slab, 2 runs (96 atoms): 23 to 86 s each on 16 vCPUs (AMD EPYC).", "rev-vdW-DF2 single point of a clean slab, with the search for lower states, in the DFT code (96 atoms): 56 s on 16 vCPUs (AMD EPYC).", "rev-vdW-DF2 states of a free atom in the DFT code (1 atoms): 27 s on 8 vCPUs (AMD EPYC).", "rev-vdW-DF2 points that settle a minimum, and its search for lower states, in the DFT code (97 atoms): 323 s on 16 vCPUs (Intel Xeon 6975P-C).", "rev-vdW-DF2 points that settle a saddle, and its search for lower states, in the DFT code (97 atoms): 649 s on 16 vCPUs (Intel Xeon).", "PBEsol relaxation of a clean slab, 2 runs (96 atoms): 11 to 59 s each on 16 vCPUs (AMD EPYC).", "PBEsol single point of a clean slab, with the search for lower states, in the DFT code (96 atoms): 64 s on 16 vCPUs (AMD EPYC).", "PBEsol states of a free atom in the DFT code (1 atoms): 14 s on 8 vCPUs (AMD EPYC).", "PBEsol points that settle a minimum, and its search for lower states, in the DFT code (97 atoms): 271 s on 16 vCPUs (AMD EPYC).", "PBEsol points that settle a saddle, and its search for lower states, in the DFT code (97 atoms): 275 s on 16 vCPUs (Intel Xeon).", "HSE06+D3(BJ) single point of a clean slab, with the search for lower states, in the DFT code (96 atoms): 37 s on one H200.", "HSE06+D3(BJ) states of a free atom in the DFT code (1 atoms): 36 s on 8 vCPUs (AMD EPYC).", "HSE06+D3(BJ) single point of a clean slab, for its band edges, in the DFT code (96 atoms): 11 s on one H200.", "HSE06+D3(BJ) single points, with the search for lower states, in the DFT code (97 atoms): 114 s on one H100."]}